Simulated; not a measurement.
{"film": "amorphous In–Zn oxide (In:Zn = 1:2)", "defect": "an oxygen vacancy", "series": "Oxygen vacancies in amorphous In–Zn oxide (In:Zn = 1:2), from site to site", "method": "Plane-wave PAW DFT in our DFT code, at the one k-point (¼, ¼, ¼) and at the film's own fixed lattice. r²SCAN found the structures, with the middle of a smooth cutoff at 330 eV in the searches and then at 540 eV. HSE06, DD-PBE0 and HISS are single points at those structures, at 510 eV. DD-PBE0 has 1/ε∞ = 0.249 of exact exchange, by the film's calculated ε∞, and HISS is a double range-separated hybrid. An even number of electrons was relaxed without spin, and then tested for a lower magnetic state in r²SCAN, but in the hybrids only at saddles with a narrow gap. \"HSE06, relaxed\" is no single point, but has each structure converged again in HSE06. At each charge DFT relaxed starting structures about the site, and for a full shell that stayed there a learned potential proposed more. The lowest form at the site was taken, which needn't be the lowest in the cell. Where hops were searched, it then settled, step by step, into any lower minimum that it reaches with its electrons kept, either over less than 0.2 eV or, if that minimum is no hop away, by a way no higher than its lowest hop. Values are for the settled form unless they say otherwise. A vacancy lies at that O site of the perfect film which is left over when all O are matched to those by the least movement, so it can move while trapped electrons stay on some of the same metals. An ionised one often settles at another site, and its main level then includes that move. Annealing, which wasn't done, would let an ionised one find lower sites and the glass close up further about it, and so raise its levels. A formation energy has the Fermi level at the conduction edge, counts O from ½O₂ and H from ½H₂ at rest, and has Kumagai and Oba's correction for a charge's images. A level (q/q′) is the Fermi level at which those charges tie. Levels are counted from the same method's conduction edge in the perfect cell, with its atoms at rest, so a negative one is in the gap and a positive one in the band. That edge is at Γ, from a 2×2×2 mesh. Electrons that spread over more than a quarter of the atoms are the band's, and give no value. Atoms' shares and charges, lengths and harmonic wavenumbers are r²SCAN's. A free energy adds the ideal gas and three modes for each atom that comes or goes, and no other change in the film's vibrations or edges. To see whether the glass itself had relaxed, each full shell's form was undone, with any missing O put back in the best of up to 25 holes. A form one hop away wasn't, and may include such a gain. It's the end of one of the lowest few hops, and others may end lower. In, Ga and Zn count as bonded to O within 2.65, 2.35 and 2.5 Å, and to H within 2.45, 2.2 and 2.25. A bond to O is broken or made if it passes that by 0.15 Å on both sides. Coordinates are in Å from the O, the vacant site, the H or the middle of two H.", "film's_making": "The film is modelled by 7 cubic, periodic and stoichiometric cells of 156 atoms, with no surface and no hydrogen of their own. A learned potential cooled each from a melt, at 10 K/ps from 1,900 to 700 K, at no pressure. 1 more of this film's cells was dropped for beginning to crystallise. r²SCAN relaxed the cells to zero pressure, though a cube keeps a shear stress of about 1 GPa, and aged them: it put a vacancy (neutral, and +2) or a proton at each O, or a hydride beside each metal atom, relaxed, undid that and relaxed again, and kept any form that was over 0.04 eV lower with no O–O or metal–metal bond. A wider search can still find lower ones. A sputtered or ALD film isn't made so, and its structure may differ.", "known_errors": "At 34 sites r²SCAN's search was repeated with twice the effort and another seed. Of their 60 forms, 49 kept their energy within 0.05 eV. Seven came out lower, by up to 0.4 eV (about 30% of r²SCAN's gap), and four higher, by up to 0.75. Forms in five compositions were relaxed again in cells eight times as large, in r²SCAN at the lower cutoff and with no new search. Some bare vacancies then gave their electrons to the band, and fell by 0.4 to 1.5 eV (30% of r²SCAN's gap or more), so the small cell can hold forms that a film wouldn't. They were all three neutral ones whose filled level lay within 0.3 eV of the conduction edge, three of 13 from there to 0.7, and seven of nine at +1 within 0.6, but none of 13 deeper forms. With electrons kept at the defect, 39 levels moved by 0.05 eV (root mean square; 4% of that gap), and 81 formation energies by 0.06, but 20 others, in which more than five atoms move over 0.5 Å, by 0.18 (15%). At the same structures, 16 r²SCAN levels differed in VASP by 0.04 eV, and 40 formation energies by 0.07 (root mean squares; 3 and 5% of the gap). From each method's conduction edge, 29 levels lay on average 0.57 eV higher in r²SCAN than in the RPA with G₀W₀'s edge, and 0.40 higher in HSE06 (19 and 14% of G₀W₀'s gap). DD-PBE0's and HISS's differed from the RPA's by 2 and 5% of it (root mean squares), though their gaps are 17% wider. Where the ionised vacancy barely stays at its site, how far it settles depends on the search. ", "lab_check": "We found no measured thermodynamic level or formation energy of this defect in an amorphous film, so those and their trends with composition are unchecked. In crystalline ZnO, each method makes the vacancy deep, with no stable +1 charge, as is observed. Its filled level's depth there was 32% (1.0 eV) less than its absorption peak's energy in HSE06, which misses our bar of 0.8 eV, and 9 to 11% less in DD-PBE0 and HISS. With no bar set, 53 neutral vacancies' filled levels in amorphous InGaZnO₄ were compared with the mean optical depths of states in two sorts of transistor, which were put down to vacancies only by comparison with DFT. On average HSE06's were 17 and 31% too shallow, DD-PBE0's 36 and 13% too deep, and HISS's within 15%. HSE06's gap of amorphous InGaZnO₄ is 21% under measured ones, and DD-PBE0's and HISS's are 8 to 9% over.", "cell": {"atoms": "In24 Zn48 O84", "side_Å": 12.44, "film's_density_g/cm³": 6.17}, "site": "cell 7, site 91 (In3Zn), an O that was chosen at random, apart from its cell's others", "that_O_in_the_perfect_film": {"its_metals_(and_how_many_O_each_has)": "Zn at 2.01 Å (4 O), In at 2.16 Å (6 O), In at 2.19 Å (6 O), In at 2.19 Å (6 O)", "Bader_charge_e": -1.3, "electron's_potential_energy_over_the_mean_at_O_eV": -0.0, "atoms_within_3.5_Å_xyz": "O 0.00 0.00 0.00; Zn 0.47 1.29 1.46; In 0.84 0.60 -1.89; In -2.11 0.12 -0.54; In 0.37 -2.15 -0.24; O -1.21 1.22 -2.20; O -1.72 -2.10 -1.14; O -2.53 -0.71 1.42; O 0.89 -1.68 -2.36; O 2.34 -1.86 0.58; O 0.60 0.03 3.01; O 2.45 1.61 1.23; O 0.01 -2.56 1.90; O 2.82 0.13 -1.54; Zn 3.22 -0.08 0.39; O -0.27 3.05 1.12; In -1.18 -1.19 2.99"}, "cell's_gap_eV": {"r²SCAN": 0.93, "HSE06": 2.03, "DD-PBE0": 2.71, "HISS": 2.93, "HSE06, relaxed": 2.07}, "calculated_static_permittivity_in_the_correction": 14.1, "charges": [{"charge": "+2", "starting_structures": "28, of which 6 went to another place or bonding", "has_settled_at_another_O_site": {"its_metals_(and_how_many_O_each_has)": "Zn at 1.95 Å (4 O), Zn at 1.95 Å (4 O), Zn at 2.00 Å (4 O), Zn at 2.12 Å (5 O)", "Bader_charge_e": -1.29, "electron's_potential_energy_over_the_mean_at_O_eV": 0.44}, "from_the_chosen_site_Å": 5.51, "film's_change": {"furthest_move": "O by 3.28 Å", "move_over_0.5_Å": "10 O and 7 Zn", "bonds_broken": "2 In–O and 10 Zn–O", "bonds_made": "4 In–O and 10 Zn–O"}, "atoms_within_3.5_Å_xyz": "Zn 1.69 -0.81 -0.77; Zn -0.46 -2.31 0.03; O 2.07 -0.38 1.19; O 0.19 -1.65 -1.82; O -2.24 -1.47 -0.11; Zn -2.67 0.28 0.61; Zn 1.25 2.27 -1.05; O 2.38 0.83 -1.59; O -2.26 1.96 -0.23; O 0.11 -2.24 2.04; O 0.87 2.86 0.74; Zn 2.15 1.61 1.51; In 1.11 -0.56 3.06; Zn -0.36 -0.58 -3.27; Zn -1.15 3.12 0.82", "formation_energy_eV": {"r²SCAN": 1.84, "HSE06": 2.06, "DD-PBE0": 2.66, "HISS": 3.07, "HSE06, relaxed": 2.08}, "of_which_the_images'_correction_in_r²SCAN_eV": 0.43, "formation_energy_at_the_chosen_site,_before_it_settles_eV": {"r²SCAN": 3.43, "HSE06": 3.55, "DD-PBE0": 4.16, "HISS": 4.59, "HSE06, relaxed": 3.6}}, {"charge": "+1", "starting_structures": "1, of which 1 gave electrons to the conduction band", "no_form": "r²SCAN found none here, and the hybrids weren't tried."}, {"charge": "0", "starting_structures": "59, of which 53 gave electrons to the conduction band and 6 went to another place or bonding", "no_form": "r²SCAN found none here, and the hybrids weren't tried."}], "level_(+2/0)_from_the_conduction_edge_eV": "None was found: in r²SCAN no starting structure held further electrons at the defect while that stayed at its site, so there it's a shallow donor.", "notes": ["At charge +2, the film doesn't go back once the defect is undone, but in r²SCAN stays 0.07 eV over where it began."], "note_on_the_runs": "A run of rough relaxations has up to four, with the time of all and the steps of the longest.", "run_times": ["rough r²SCAN relaxations of a search, in our DFT code, 15 runs (155 to 156 atoms): 84 to 476 s each on 8 vCPUs (AMD EPYC).", "relaxations with a learned potential, and not DFT (155 atoms): 9 s on one shared H100.", "rough r²SCAN relaxations of a search, in our DFT code, 18 runs (155 to 156 atoms): 105 to 2,313 s each on 4 vCPUs (AMD EPYC, Intel Xeon).", "r²SCAN relaxation and single point, in our DFT code, 3 runs (155 to 156 atoms): 134 to 162 s each on 8 vCPUs (AMD EPYC).", "single points in HSE06, DD-PBE0, HISS, with the search for lower states, in our DFT code, 2 runs (155 atoms): 53 to 56 s each on one H100.", "HSE06 relaxation and single point, in our DFT code, 2 runs (155 atoms): 25 to 30 s each on one H100.", "the molecule O₂ in each method, in our DFT code (2 atoms): 65 s on one H200.", "r²SCAN force constants by finite differences, in our DFT code (156 atoms): 253 s on 8 vCPUs (Intel Xeon).", "rough r²SCAN relaxations of a search, in our DFT code (156 atoms): 7 s on one H200.", "r²SCAN relaxation and single point, in our DFT code (156 atoms): 11 s on one H200.", "single points in HSE06, DD-PBE0, HISS, with the search for lower states, in our DFT code (156 atoms): 33 s on one H200.", "HSE06 relaxation and single point, in our DFT code (156 atoms): 19 s on one H200.", "single points in r²SCAN, HSE06, DD-PBE0, HISS, with the search for lower states, in our DFT code (156 atoms): 95 s on one H200.", "single points in HSE06, with the search for lower states, in our DFT code (156 atoms): 31 s on one H200."]}